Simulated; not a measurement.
{"formula": "RhGaAl4", "space_group": "I4_1/amd", "property": "orbital make-up of the electronic states", "method": {"name": "r²SCAN, with Löwdin's projections of the states", "program": "our DFT code", "known_error": "In our tests on 61 crystals, our DFT code and VASP agreed within 0.05 eV on a centre and 1 point on a share nine times in ten, but another choice of orbitals often changes a share by 10 to 60% of itself, and typically moves a centre by 0.1 eV, or by 0.3 for an early metal's d and 0.7 for a metal's p."}, "notes": ["Our DFT code projects the states on free atoms' orbitals, made orthogonal by Löwdin's method, and our own script averages over energy, so counts and shares are approximate.", "A shell's centre is the mean energy of the middle 80% of its filled states, over all its element's atoms, and its marks are the means around their 10% and 90% points. Its count includes its share of the bonds, so a formally empty shell has one too.", "Energies are from the Fermi level, and states are counted down to −12 eV, or −17 for Ga 4s, Ga 4p and Al 3p. A shell may have gaps between its marks, so its centre is a mean and needn't be a level. Weight in a distant band can pull a mark far out, and the centre too.", "Densities of states are of both spins, and are converged to about 5%, except beside narrow peaks and in dips. Those at the Fermi level are averaged over about 0.1 eV, so beside a steep edge they take in its tail.", "The rest of the states lies in shells that aren't named, such as most elements' outer s, or in no orbital, as between the atoms. Most metals' empty p shells aren't projected on, so their neighbours' counts and shares take in part of that weight."], "structure": {"origin_choice": 2, "cell": {"a": 5.951, "c": 11.746}, "sites": [["Rh", "4a", 0, 0.75, 0.125], ["Ga", "4b", 0, 0.25, 0.375], ["Al", "16f", 0.2327, 0, 0]], "relaxed_in": "r²SCAN", "starting_structure": "a calculated one from the Alexandria database"}, "values": {"filled_shells": {"Rh 4d": {"electrons_per_atom": 8.6, "centre_eV": -3.17, "lower_mark_eV": -4.8, "upper_mark_eV": -1.6}, "Ga 4s": {"electrons_per_atom": 1.0, "centre_eV": -6.99, "lower_mark_eV": -10.0, "upper_mark_eV": -2.5}, "Ga 4p": {"electrons_per_atom": 2.6, "centre_eV": -3.51, "lower_mark_eV": -7.3, "upper_mark_eV": -0.7}, "Al 3p": {"electrons_per_atom": 1.9, "centre_eV": -3.65, "lower_mark_eV": -8.1, "upper_mark_eV": -0.7}}, "states_at_the_fermi_level_per_eV_per_atom": 0.3, "mean_states_per_eV_per_atom_in_ranges_from_the_fermi_level": {"−1.5 to 0 eV": 0.41, "−0.3 to 0 eV": 0.31, "0 to 0.3 eV": 0.29, "0 to 1.5 eV": 0.22}, "shares_at_the_fermi_level_percent": {"Al 3p": 56, "Ga 4p": 17, "Rh 4d": 12, "Ga 4s": 1, "the rest": 14}, "states_at_the_fermi_level_per_eV_per_atom_of_its_element": {"Rh 4d": 0.21, "Ga 4s": 0.023, "Ga 4p": 0.3, "Al 3p": 0.25}}, "ground_state": {"method": "r²SCAN", "program": "our DFT code", "energy_above_hull_meV_per_atom": 21, "magnetic_order": "none"}, "notes_on_the_results": {"notes": ["Within 1.5 eV of the Fermi level the density of states, per eV and atom and averaged over about 0.1 eV, is highest (0.52) at −1.15 eV. Within 1.5 eV of the Fermi level it is lowest (0.15) at +1.10 eV."]}, "run_times": {"this_property": ["Our DFT code, r²SCAN single point with density of states (12 atoms, 7×7×7 k-mesh, 13×13×13 k-mesh for the density of states): 16 s on 16 vCPUs (AMD EPYC)."]}}